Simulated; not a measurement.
{"step": "Ni(iPr-amd)* → Ni(CH3CH(CH3)NC(CH3)NC(CH3)CH3)* + H*", "abbreviations": {"iPr-amd": "N,N'-diisopropylacetamidinate, C8H17N2"}, "face": "NiAl(100)", "about": "Part of a network of reactions for the thermal atomic layer deposition of NiAl on itself. The slab was cut from the crystal at rev-vdW-DF2's lattice (a = 2.881 Å), and is 8.6 Å thick, with its lowest 57% of atoms held and Al outermost. In rev-vdW-DF2 its surface energy is 26% above that of the lowest face that was tried, (110), at chemical potentials midway between those of the film's equilibria with its two neighbouring solids. In rev-vdW-DF2's tests of this slab with Cl, CO and an adatom, a finer k-mesh than the energies' moved an energy of adsorption by up to 0.02 eV (1.4%), a wider cell (where the site was the same) by 0.007 eV (0.4%), and more held layers by 0.03 eV (1.9%), where the percentages are of those energies' mean size.", "method": "Plane-wave PAW DFT in our DFT code. rev-vdW-DF2 made the structures and vibrations, from starts that learned potentials proposed, and r²SCAN+rVV10, optB88-vdW and RPBE are single points on those structures. optB88-vdW is close kin to rev-vdW-DF2, so their agreement shows little, and RPBE has no dispersion, so it binds large fragments too weakly. A star marks what is adsorbed. Each fragment is alone in its cell on a clean face, where a film that grows is crowded and rough. Energies are electronic, with no zero-point energy unless they say so. The slab is Al72Ni54, with its lowest 72 atoms held, in a cell of 1.49 nm² by 27.5 Å, with a dipole correction. Its k-mesh is 2×2 shifted for structures and 3×3 shifted for energies, which are extrapolated from a Gaussian smearing of 0.2 eV. Each energy had a search for lower electronic states. rev-vdW-DF2's also tested for a magnet, and the other methods have spin only where it found one. Wavenumbers are with the slab held still, so by the reduced mass the stretch of a bond to one of its atoms is too low, by up to about half where that atom is much the lighter. Reactants and products are each at their lowest found, and apart, from runs that aren't among those timed here. Atoms count as bonded within 1.22 times the sum of their covalent radii plus 0.1 Å, and hollows of different stacking aren't told apart.", "search": "The learned potential PET-MAD began 18 scans and 40 guesses with the bonds half made, and refined the lowest, which it also tried at 24 other places. Another learned potential climbed from 32 copies of the lowest tops. DFT tried 2 of the lowest paths, and a lower one may exist. Moves between sites and conformers are taken to be faster than the step. One calculator jumped between all these structures, which is the likely cause of any warning on its trajectory's energy.", "known_errors": ["Against 15 barriers of small molecules on Ru, Rh, Ir and NiAl, derived from measurements (three are those of functionals that match molecular beams, one of them RPBE), the mean absolute error was 0.41 eV (46% of the mean size) in rev-vdW-DF2, 0.50 (55%) in r²SCAN+rVV10, 0.35 (39%) in optB88-vdW and 0.16 (18%) in RPBE. On average rev-vdW-DF2 put the 7 from the gas 0.56 eV (77%) too low, the 5 splittings on the surface 0.29 eV (31%) too low and the 3 recombinations 0.28 eV (22%) too high. In rev-vdW-DF2, 29 differences between them of over 0.2 eV (0.87 on average) were 58% off, and 86% had the right sign. So rev-vdW-DF2 missed our pass mark (0.2 eV and 25%, with differences under 50% off and 85% right in sign). RPBE met it. Trends between faces are barely tested. No measured case had a halogen, a precursor or a large ligand, or was on Mo or a silicide.", "In all 26 whole reactions that were checked against tabulated enthalpies (of metal halides, carbonyls and RuO₄), all four methods put the way from the gaseous precursor to the film too far uphill, by a mean 1.6 to 1.9 eV a molecule (47% to 57% of the mean size). Their spread doesn't show this error, and how it's shared among the steps is unknown.", "A random 162 steps were searched again on PET-MAD alone, about three times as hard and from another seed. In rev-vdW-DF2 its top was over 0.1 eV lower (about 14% of a typical barrier) in 24, and that much higher in 11. Only 10 of the lower ones were converged saddles that lead to the products, and those were at most 0.5 eV lower.", "As a test of the program alone, VASP made r²SCAN+rVV10 single points on the same structures for 1099 steps of smaller fragments without spin. Its barriers differed from our DFT code's by a mean 0.004 eV (0.6% of their mean size), and by at most 0.03."], "outcome": "The top is a saddle that was converged on DFT's forces, with a negative curvature along its mode. DFT relaxations from its two sides gave the structures before and after it. Those could stop at 0.05 eV/Å, so either may be a shelf and no true minimum.", "top_above_the_reactants_eV": {"rev-vdW-DF2": 0.65, "r²SCAN+rVV10": 0.6, "optB88-vdW": 0.74, "RPBE": 0.7, "range": "0.14 eV, 21% of their mean size (0.14 eV without RPBE)"}, "reaction_energy_eV": {"rev-vdW-DF2": -0.19, "r²SCAN+rVV10": -0.15, "optB88-vdW": -0.22, "RPBE": -0.58, "range": "0.43 eV, 151% of their mean size (0.07 eV without RPBE)", "signs": "agree"}, "rates": {"about": "By transition-state theory, at kT/h over the highest in free energy of the top and the two sides, with no tunnelling, diffusion or count of equivalent paths. Where two fragments meet, a constant is per site, and is to be multiplied by both coverages. The adsorbate's atoms vibrate harmonically on a rigid slab, with imaginary modes and those under 50 cm⁻¹ raised to that, which understates the entropy of what is loosely bound.", "°C": [200, 300, 400], "forward": {"rev-vdW-DF2_zero_point_change_to_the_top_eV": -0.14, "rev-vdW-DF2_prefactor_over_the_top_at_300_°C_per_s": "5.8e+12", "log10_rate_constant_per_s": {"rev-vdW-DF2": [7.2, 8.3, 9.0], "r²SCAN+rVV10": [7.9, 8.8, 9.4], "optB88-vdW": [6.3, 7.5, 8.4], "RPBE": [6.8, 7.9, 8.7], "range": [1.6, 1.3, 1.0], "range_without_RPBE": [1.6, 1.3, 1.0]}}, "backward": {"rev-vdW-DF2_zero_point_change_to_the_top_eV": -0.03, "rev-vdW-DF2_prefactor_over_the_top_at_300_°C_per_s": "7.0e+11", "log10_rate_constant_per_s": {"rev-vdW-DF2": [3.2, 4.7, 5.8], "r²SCAN+rVV10": [4.2, 5.6, 6.5], "optB88-vdW": [1.9, 3.6, 4.9], "RPBE": [-1.5, 0.8, 2.5], "range": [5.7, 4.8, 4.0], "range_without_RPBE": [2.3, 2.0, 1.6]}}}, "in_rev-vdW-DF2": {"apart": {"Ni(iPr-amd)*": "Ni to 4 Al and 1 Ni; C to 1 Al; N to 1 Al; N to 2 Al", "Ni(CH3CH(CH3)NC(CH3)NC(CH3)CH3)*": "Ni to 4 Al and 1 Ni; C to 1 Al; N to 1 Al", "H*": "H to 1 Al"}, "along_the_path": {"before": {"eV_against_the_top_on_the_structures_mesh": -0.5, "parting_C8–H9_Å": 1.11, "bonded": "Ni to 4 Al and 1 Ni; C to 1 Al; N to 1 Al; N to 2 Al"}, "top": {"eV_against_the_top_on_the_structures_mesh": 0.0, "parting_C8–H9_Å": 1.57, "bonded": "Ni to 4 Al and 1 Ni; C to 1 Al; N to 1 Al; N to 2 Al"}, "after": {"eV_against_the_top_on_the_structures_mesh": -0.56, "parting_C8–H9_Å": 2.57, "bonded": "Ni to 4 Al and 1 Ni; C to 1 Al; N to 1 Al; H to 1 Al; N to 2 Al"}}, "at_the_top": {"bonds_to_the_slab_Å": {"Ni1–Al(s)": [2.36, 2.39, 2.41, 2.42], "Ni1–Ni(s)": [2.65], "C6–Al(s)": [2.17], "N7–Al(s)": [1.93], "N18–Al(s)": [1.96, 2.22]}, "own_bonds_Å": {"C2–C6": 1.53, "Ni1–N7": 2.01, "C6–N7": 1.52, "Ni1–C8": 2.08, "N7–C8": 1.43, "Ni1–H9": 1.54, "C8–C10": 1.52, "C8–C14": 1.52, "C6–N18": 1.51, "N18–C19": 1.51, "C19–C21": 1.53, "C19–C25": 1.53}, "bader_charge_e": -3.41, "bader_charges_e": {"Ni1": -1.21, "C2": 0.02, "C6": 0.0, "N7": -1.28, "C8": 0.3, "C10": 0.02, "C14": 0.03, "N18": -1.41, "C19": 0.31, "C21": 0.0, "C25": -0.01}, "work_function_eV": {"clean": 4.24, "with_it": 3.47}, "d_band_centre_of_the_bonded_atoms_when_clean_eV": -1.97, "largest_move_of_a_slab_atom_Å": 0.21, "wavenumbers_cm-1": "811i 63 91 97 105 126 140 162 171 185 199 208 229 236 249 261 270 275 283 303 314 355 395 412 435 462 464 542 585 598 663 756 761 830 836 897 910 910 925 972 991 1022 1044 1058 1073 1101 1119 1154 1179 1205 1303 1330 1339 1342 1352 1359 1364 1411 1414 1419 1421 1429 1434 1437 1443 1446 1451 1872 2896 2910 2911 2914 2939 2958 2964 2974 2975 2982 2986 3002 3008 3009 3016 3059", "structure_Å": "Ni1 0.00 0.00 1.25; C2 -3.42 2.11 2.96; H3 -4.00 3.04 2.86; H4 -2.95 2.13 3.96; H5 -4.13 1.28 2.95; C6 -2.47 1.95 1.77; N7 -1.86 0.56 1.76; C8 -1.33 -0.22 2.83; H9 -0.13 -1.09 2.32; C10 -0.74 0.44 4.06; H11 -0.05 1.25 3.81; H12 -1.53 0.82 4.72; H13 -0.17 -0.31 4.63; C14 -2.16 -1.45 3.19; H15 -1.60 -2.14 3.84; H16 -2.47 -2.00 2.29; H17 -3.07 -1.12 3.72; N18 -1.42 3.02 1.60; C19 -0.94 3.64 2.90; H20 -1.23 2.94 3.69; C21 -1.63 4.97 3.20; H22 -2.73 4.89 3.14; H23 -1.37 5.31 4.22; H24 -1.31 5.75 2.49; C25 0.58 3.79 3.00; H26 0.85 4.04 4.04; H27 0.95 4.60 2.36; H28 1.11 2.86 2.72; Ni(s) 0.08 0.08 -1.40; Al(s) 2.10 0.08 0.11; Al(s) -2.01 -0.03 -0.07; Al(s) 0.15 -2.01 0.01; Al(s) 0.01 2.15 0.14; Al(s) -3.79 2.05 0.05; Al(s) -1.86 4.10 0.02"}}, "notes": ["Whatever has over nine atoms other than H is in a wider cell than the rest. Each energy is taken against its own cell's clean slab."], "run_times": ["a search for a fragment's poses with the learned potential PET-MAD (154 atoms): 1,224 s on 16 vCPUs (AMD EPYC).", "a search for a step's saddles with the learned potential PET-MAD (154 atoms): 1,472 s on 16 vCPUs (Intel Xeon).", "rev-vdW-DF2 search for a saddle and its ends in our DFT code, with the learned potential PET-MAD choosing the steps (154 atoms): 3,705 s on 16 vCPUs (Intel Xeon).", "rev-vdW-DF2 relaxation of a slab in our DFT code (126 atoms): 69 s on 16 vCPUs (Intel Xeon).", "rev-vdW-DF2 single point on a slab in our DFT code, with a search for lower electronic states, 3 runs (126 to 154 atoms): 41 to 2,081 s each on 16 vCPUs (AMD EPYC, Intel Xeon).", "r²SCAN+rVV10 single point on a slab in our DFT code, with a search for lower electronic states, 2 runs (126 to 154 atoms): 311 to 650 s each on 16 vCPUs (Intel Xeon).", "optB88-vdW single point on a slab in our DFT code, with a search for lower electronic states, 2 runs (126 to 154 atoms): 259 to 282 s each on 16 vCPUs (Intel Xeon).", "RPBE single point on a slab in our DFT code, with a search for lower electronic states, 2 runs (126 to 154 atoms): 172 to 196 s each on 16 vCPUs (Intel Xeon).", "searches for saddles and their ends with a learned potential, and not DFT (154 atoms): 23 s on one shared H100.", "rev-vdW-DF2 force constants of an adsorbate by finite differences in our DFT code, 5 runs (154 atoms): 1,243 to 2,830 s each on 16 vCPUs (AMD EPYC, Intel Xeon)."]}